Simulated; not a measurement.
{"formula": "CsGaNpBr6", "space_group": "P312", "property": "electric field gradients and quadrupole couplings", "method": {"name": "r²SCAN+U (U = 1 eV on Np)", "program": "dft", "known_error": "In our tests on 74 crystals, none a known magnet or with a U, 83 quadrupole couplings lay typically 10% from the measured ones, but small ones can be far off, and in four salts with nearly degenerate d orbitals Fe's Mössbauer splittings were mostly 1.6 to 3 times too large."}, "notes": ["The gradients are for atoms at rest. Vzz is the tensor's principal value of largest size. A coupling is the size of eQVzz/h, for the isotope's tabulated quadrupole moment Q (Stone, IAEA, INDC(NDS)-0833, 2021).", "Spin–orbit coupling is left out, which can move the gradients at and beside Np. In our tests it moved some heavy elements' by next to nothing, and Bi's in Bi₂Se₃ by over half.", "The gradients are those of the magnetic state, whose order, uneven filling of the orbitals or slight distortion can give a site a gradient or an asymmetry that the structure's symmetry forbids. Where it makes a site's atoms differ, the largest is given. An NQR line leaves out the hyperfine field of that order, which would split it.", "The remaining notes are on the crystal's structure and ground state.", "The ground state's moments on neptunium are the spins alone, without the orbital moments that spin–orbit coupling brings. The real moments on neptunium, and their order, may be quite different, or they may vanish.", "r²SCAN+U can choose the wrong magnetic order, or give one to a crystal that really has none."], "caution": "Some of these results are doubtful; see the notes after them.", "values": {"sites": {"Cs": {"Vzz_1e21_V_per_m2": -1.7, "asymmetry": 0.0, "isotope": "133Cs", "quadrupole_coupling_size_MHz": 0.141, "highest_NQR_line_MHz": 0.03}, "Ga": {"Vzz_1e21_V_per_m2": 0.41, "asymmetry": 0.0, "isotope": "69Ga", "quadrupole_coupling_size_MHz": 1.71, "highest_NQR_line_MHz": 0.853}, "Np": {"Vzz_1e21_V_per_m2": null}, "Br": {"Vzz_1e21_V_per_m2": 9.9, "asymmetry": 0.89, "Vzz_axis": "at 12° to its shortest bond (to Np)", "isotope": "79Br", "quadrupole_coupling_size_MHz": 73.9, "highest_NQR_line_MHz": 41.6}}}, "structure": {"cell": {"a": 7.759, "c": 7.652}, "sites": [["Cs", "1a", 0, 0, 0], ["Ga", "1d", "1/3", "2/3", 0.5], ["Np", "1f", "2/3", "1/3", 0.5], ["Br", "6l", 0.3855, 0.0289, 0.7083]], "relaxed_in": "r²SCAN+U (U = 1 eV on Np)", "starting_structure": "a calculated one from the Alexandria database"}, "ground_state": {"method": "r²SCAN+U", "program": "dft", "energy_above_hull_meV_per_atom": 170, "magnetic_order": "ferromagnetic", "kind_of_order_is_decided_in_this_method": false}, "notes_on_the_results": {"notes": ["In 10²¹ V/m², Vzz comes out as +1.5 (asymmetry 0.00) at Np. That isn't given as a value, since the f shell may be partly filled, and this calculation can't be relied on for which of its orbitals are filled.", "By Löwdin's projections, Br's p orbital along the axis of Vzz holds 1.69 electrons, and the two across it 1.81 each on average. These counts move charge from anions to cations, so they compare only between sites with like neighbours, and to about 0.03 electron. In our tests an imbalance of under 0.2 electron followed the gradient poorly.", "Where the asymmetry is near 1, Vzz's sign and axis say little.", "The remaining notes are on the crystal's structure and ground state.", "The magnetic order is undecided, since the lowest states are too close to rank with confidence. The spins lie 7.7 Å or more apart and hardly couple, so they would be paramagnetic at all but the lowest temperatures.", "The gap depends on the order: in r²SCAN+U and on the same k-points, another state, with opposed spins and no net moment, has a gap that is 0.07 eV wider.", "The electrons with a U may settle in several states, and this is the lowest that a search found in this cell."]}, "run_times": {"this_property": ["r²SCAN+U single point with electric field gradients (9 atoms, 192 k-points, spin-polarised): 47 s on 16 vCPUs (Intel Xeon).", "r²SCAN+U single point (9 atoms, 192 k-points, spin-polarised): 54 s on 16 vCPUs (Intel Xeon).", "Together these used 27 vCPU-minutes."]}}